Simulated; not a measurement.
{"formula": "Y3Ir2Ge2", "space_group": "Pbcm", "property": "magnetic ground state among collinear orders", "method": {"name": "r²SCAN", "program": "dft", "known_error": "On metals with no moment on V to Ni or in an f shell in our tests, it told rightly whether a magnet has a net moment or is an antiferromagnet in 4 of 7, gave moments to 7 of 18 that have no magnetic order, and made weak magnets' moments several times too large. Its competing phases and elements may have used any of our builds. Put on one zero, their energies agreed within 0.13 meV per atom in nine of ten, but about one magnetic run in fifty ended in another state."}, "notes": ["The moments are spins alone, and a site's is that within a sphere whose radius is about 0.4 of its atom's shortest bond.", "A label such as Y1 counts that element's sites, in the structure's order.", "The values with spin–orbit coupling rest on a further run, with no atom moved and the spins started along c. All the others leave it out.", "The polarisation is averaged over about 0.1 eV."], "caution": "Some of these results are doubtful; see the notes after them.", "values": {"magnetic_order": "ferromagnetic", "kind_of_order_is_decided_in_this_method": false, "net_moment_μB_per_formula_unit": 0.65, "magnetisation_T": 0.051, "site_moments_μB": {"Y1": 0.07, "Y2": 0.07}, "spin_polarisation_at_fermi_level_percent": 12, "with_spin_orbit": {"net_spin_moment_μB_per_formula_unit": 0.54}, "without_it_on_the_same_k_points": {"net_spin_moment_μB_per_formula_unit": 0.57}, "list_of_orders": [{"order": "parallel spins", "energy_meV_per_magnetic_atom": 0}, {"order": "no moments", "energy_meV_per_magnetic_atom": 5.0}]}, "structure": {"cell": {"a": 5.649, "b": 7.857, "c": 13.219}, "sites": [["Y", "4d", 0.1189, 0.2424, 0.25], ["Y", "8e", 0.3579, 0.6039, 0.103], ["Ir", "8e", 0.1492, 0.5291, 0.5898], ["Ge", "4c", 0.1116, 0.25, 0], ["Ge", "4d", 0.3714, 0.8887, 0.25]], "relaxed_in": "r²SCAN", "starting_structure": "a calculated one from the Alexandria database"}, "ground_state": {"method": "r²SCAN", "program": "dft", "energy_above_hull_meV_per_atom": 0}, "notes_on_the_results": {"notes": ["By their coarse meshes of k-points, the list's energies can be several meV off.", "The magnetic order is undecided, since a rougher run with opposed spins, which are slight within the atomic spheres, ended near or below parallel spins and wasn't followed up. The values are for the lowest of the other states. DFT often gives a metal weak moments that the real one lacks, so this one's may not be real.", "No state is clearly lower than this one, of those found from nine collinear starts. The list's distances and energies, per Y, are from rougher runs with fewer k-points, on the structure relaxed from parallel spins. With the two compared states relaxed and with the full k-points, the best other state lies 5.6 meV per Y higher. One rougher run, whose opposed spins are slight within the atomic spheres, ended 0.7 meV per Y below parallel spins, and isn't counted among the other states. So parallel spins may lead by less or not at all."]}}